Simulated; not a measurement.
{"series": "added HX (3.3 per nm², or 1/2 for each (1×1) cell of the unreconstructed face), on bare Si₀.₅Ge₀.₅(100), with buckled dimers (p(2×2))", "what_changes": "the halogen X", "about": "These values are gathered from the members' own records, and the series may have further members that aren't given here. A pair of members is compared in the methods that have both. The methods disagree on it if two put it in opposite orders, each by more than any stated margin, and it's otherwise too close to tell if one is within that margin. Signs are counted likewise. A percentage is null where the mean size is within the margin. Agreement between methods doesn't show that they're right.", "quantities": [{"quantity": "the mean energy of HX(g) → HX(surface, split or whole), in eV", "methods_and_checks": ["r²SCAN+rVV10, on the lowest structures that a search on learned potentials and DFT's relaxations found. A mean or a change counts from the starting surface. RPBE, rev-vdW-DF2 and HSE06 are single points on the r²SCAN+rVV10 structures and lattice, and of those only rev-vdW-DF2 has dispersion. The cell keeps the untreated lattice, so a modified layer can be strained. Energies have no zero-point, thermal or spin–orbit terms, and none is a barrier. Against measurements, r²SCAN+rVV10 overbound atoms on metals by a mean 12% of their bonds (28% for halogens), where RPBE erred by 5%, and its shifts of levels were off by 38%. Both missed our marks. No binding energy was checked on a semiconductor."], "members": [{"member": "F", "note": "The added atoms lie on the surface, and break none of its back bonds. Still whole: 0 of the 4 HF.", "r²SCAN+rVV10": -2.74, "RPBE": -2.06, "rev-vdW-DF2": -2.33, "HSE06": -2.54}, {"member": "Cl", "note": "The added atoms lie on the surface, and break none of its back bonds. Still whole: 0 of the 4 HCl.", "r²SCAN+rVV10": -2.56, "RPBE": -1.86, "rev-vdW-DF2": -2.19, "HSE06": -2.36}], "agreement": {"margin": 0.03, "all methods": {"on_each_member's_sign": {"agree": 2, "disagree": 0}, "on_each_pair's_order": {"agree": 1, "disagree": 0}}, "RPBE against r²SCAN+rVV10": {"on_each_member's_sign": {"agree": 2, "disagree": 0}, "on_each_pair's_order": {"agree": 1, "disagree": 0}, "mean_difference": 0.69, "mean_absolute_difference_as_percent_of_the_mean_size": 26.0, "mean_absolute_difference_in_changes_between_members_as_percent_of_their_mean_size": 11.1}, "rev-vdW-DF2 against r²SCAN+rVV10": {"on_each_member's_sign": {"agree": 2, "disagree": 0}, "on_each_pair's_order": {"agree": 1, "disagree": 0}, "mean_difference": 0.39, "mean_absolute_difference_as_percent_of_the_mean_size": 14.7, "mean_absolute_difference_in_changes_between_members_as_percent_of_their_mean_size": 22.2}, "HSE06 against r²SCAN+rVV10": {"on_each_member's_sign": {"agree": 2, "disagree": 0}, "on_each_pair's_order": {"agree": 1, "disagree": 0}, "mean_difference": 0.2, "mean_absolute_difference_as_percent_of_the_mean_size": 7.5, "mean_absolute_difference_in_changes_between_members_as_percent_of_their_mean_size": 0.0}}}, {"quantity": "the rise of the vacuum level over the slab's inside, in eV", "methods_and_checks": ["r²SCAN+rVV10, on the lowest structures that a search on learned potentials and DFT's relaxations found. A mean or a change counts from the starting surface. RPBE, rev-vdW-DF2 and HSE06 are single points on the r²SCAN+rVV10 structures and lattice, and of those only rev-vdW-DF2 has dispersion. The cell keeps the untreated lattice, so a modified layer can be strained. Energies have no zero-point, thermal or spin–orbit terms, and none is a barrier. Against measurements, r²SCAN+rVV10 overbound atoms on metals by a mean 12% of their bonds (28% for halogens), where RPBE erred by 5%, and its shifts of levels were off by 38%. Both missed our marks. No binding energy was checked on a semiconductor."], "members": [{"member": "F", "r²SCAN+rVV10": 0.38, "RPBE": 0.47, "rev-vdW-DF2": 0.49, "HSE06": 0.49}, {"member": "Cl", "r²SCAN+rVV10": 0.33, "RPBE": 0.43, "rev-vdW-DF2": 0.43, "HSE06": 0.43}], "agreement": {"margin": 0.03, "all methods": {"on_each_member's_sign": {"agree": 2, "disagree": 0}, "on_each_pair's_order": {"agree": 1, "disagree": 0}}, "RPBE against r²SCAN+rVV10": {"on_each_member's_sign": {"agree": 2, "disagree": 0}, "on_each_pair's_order": {"agree": 1, "disagree": 0}, "mean_difference": 0.095, "mean_absolute_difference_as_percent_of_the_mean_size": 26.8, "mean_absolute_difference_in_changes_between_members_as_percent_of_their_mean_size": 20.0}, "rev-vdW-DF2 against r²SCAN+rVV10": {"on_each_member's_sign": {"agree": 2, "disagree": 0}, "on_each_pair's_order": {"agree": 1, "disagree": 0}, "mean_difference": 0.105, "mean_absolute_difference_as_percent_of_the_mean_size": 29.6, "mean_absolute_difference_in_changes_between_members_as_percent_of_their_mean_size": 20.0}, "HSE06 against r²SCAN+rVV10": {"on_each_member's_sign": {"agree": 2, "disagree": 0}, "on_each_pair's_order": {"agree": 1, "disagree": 0}, "mean_difference": 0.105, "mean_absolute_difference_as_percent_of_the_mean_size": 29.6, "mean_absolute_difference_in_changes_between_members_as_percent_of_their_mean_size": 20.0}}}, {"quantity": "the energy to take off SiX(g), in eV", "methods_and_checks": ["r²SCAN+rVV10. Each value is one local removal from the lowest structure that a search found, with ligands from within 5 Å. What stays behind was only relaxed, so a value is an upper bound, and can jump by several eV between members with the atom that was within reach and how well its hole heals. All the methods share those structures, so their agreement doesn't make such a jump a trend in etching. None has been checked against a measurement. RPBE, rev-vdW-DF2 and HSE06 are single points on the r²SCAN+rVV10 structures and lattice, and of those only rev-vdW-DF2 has dispersion. The cell keeps the untreated lattice, so a modified layer can be strained. Energies have no zero-point, thermal or spin–orbit terms, and none is a barrier."], "members": [{"member": "F", "note": "Bonds cut: 3 Ge–Si. It had 1 of its 1 ligand already.", "r²SCAN+rVV10": 5.71, "RPBE": 4.54, "rev-vdW-DF2": 5.03, "HSE06": 5.52}, {"member": "Cl", "note": "Bonds cut: 3 Ge–Si. It had 1 of its 1 ligand already.", "r²SCAN+rVV10": 5.77, "RPBE": 4.53, "rev-vdW-DF2": 5.14, "HSE06": 5.53}], "agreement": {"margin": 0.03, "all methods": {"on_each_member's_sign": {"agree": 2, "disagree": 0}, "on_each_pair's_order": {"agree": 0, "disagree": 0, "too_close_to_tell": 1}}, "RPBE against r²SCAN+rVV10": {"on_each_member's_sign": {"agree": 2, "disagree": 0}, "on_each_pair's_order": {"agree": 0, "disagree": 0, "too_close_to_tell": 1}, "mean_difference": -1.2, "mean_absolute_difference_as_percent_of_the_mean_size": 21.0, "mean_absolute_difference_in_changes_between_members_as_percent_of_their_mean_size": 116.7}, "rev-vdW-DF2 against r²SCAN+rVV10": {"on_each_member's_sign": {"agree": 2, "disagree": 0}, "on_each_pair's_order": {"agree": 1, "disagree": 0}, "mean_difference": -0.655, "mean_absolute_difference_as_percent_of_the_mean_size": 11.4, "mean_absolute_difference_in_changes_between_members_as_percent_of_their_mean_size": 83.3}, "HSE06 against r²SCAN+rVV10": {"on_each_member's_sign": {"agree": 2, "disagree": 0}, "on_each_pair's_order": {"agree": 0, "disagree": 0, "too_close_to_tell": 1}, "mean_difference": -0.215, "mean_absolute_difference_as_percent_of_the_mean_size": 3.7, "mean_absolute_difference_in_changes_between_members_as_percent_of_their_mean_size": 83.3}}}, {"quantity": "the energy to take off GeH(g), in eV", "methods_and_checks": ["r²SCAN+rVV10. Each value is one local removal from the lowest structure that a search found, with ligands from within 5 Å. What stays behind was only relaxed, so a value is an upper bound, and can jump by several eV between members with the atom that was within reach and how well its hole heals. All the methods share those structures, so their agreement doesn't make such a jump a trend in etching. None has been checked against a measurement. RPBE, rev-vdW-DF2 and HSE06 are single points on the r²SCAN+rVV10 structures and lattice, and of those only rev-vdW-DF2 has dispersion. The cell keeps the untreated lattice, so a modified layer can be strained. Energies have no zero-point, thermal or spin–orbit terms, and none is a barrier."], "members": [{"member": "F", "note": "Bonds cut: 2 Ge–Ge and 1 Ge–Si. It had 1 of its 1 ligand already.", "r²SCAN+rVV10": 5.85, "RPBE": 4.67, "rev-vdW-DF2": 5.21, "HSE06": 5.71}, {"member": "Cl", "note": "Bonds cut: 2 Ge–Ge and 1 Ge–Si. It had 1 of its 1 ligand already.", "r²SCAN+rVV10": 5.86, "RPBE": 4.71, "rev-vdW-DF2": 5.24, "HSE06": 5.72}], "agreement": {"margin": 0.03, "all methods": {"on_each_member's_sign": {"agree": 2, "disagree": 0}, "on_each_pair's_order": {"agree": 0, "disagree": 0, "too_close_to_tell": 1}}, "RPBE against r²SCAN+rVV10": {"on_each_member's_sign": {"agree": 2, "disagree": 0}, "on_each_pair's_order": {"agree": 0, "disagree": 0, "too_close_to_tell": 1}, "mean_difference": -1.17, "mean_absolute_difference_as_percent_of_the_mean_size": 19.9, "mean_absolute_difference_in_changes_between_members_as_percent_of_their_mean_size": null}, "rev-vdW-DF2 against r²SCAN+rVV10": {"on_each_member's_sign": {"agree": 2, "disagree": 0}, "on_each_pair's_order": {"agree": 0, "disagree": 0, "too_close_to_tell": 1}, "mean_difference": -0.63, "mean_absolute_difference_as_percent_of_the_mean_size": 10.8, "mean_absolute_difference_in_changes_between_members_as_percent_of_their_mean_size": null}, "HSE06 against r²SCAN+rVV10": {"on_each_member's_sign": {"agree": 2, "disagree": 0}, "on_each_pair's_order": {"agree": 0, "disagree": 0, "too_close_to_tell": 1}, "mean_difference": -0.14, "mean_absolute_difference_as_percent_of_the_mean_size": 2.4, "mean_absolute_difference_in_changes_between_members_as_percent_of_their_mean_size": null}}}, {"quantity": "the energy to take off GeX₄(g), in eV", "methods_and_checks": ["r²SCAN+rVV10. Each value is one local removal from the lowest structure that a search found, with ligands from within 5 Å. What stays behind was only relaxed, so a value is an upper bound, and can jump by several eV between members with the atom that was within reach and how well its hole heals. All the methods share those structures, so their agreement doesn't make such a jump a trend in etching. None has been checked against a measurement. RPBE, rev-vdW-DF2 and HSE06 are single points on the r²SCAN+rVV10 structures and lattice, and of those only rev-vdW-DF2 has dispersion. The cell keeps the untreated lattice, so a modified layer can be strained. Energies have no zero-point, thermal or spin–orbit terms, and none is a barrier."], "members": [{"member": "F", "note": "Bonds cut: 2 Ge–Ge, 1 Ge–Si, 1 Ge–H and 4 Si–F. It had none of its 4 ligands, and took 4 from other atoms. With the rest in its lowest known form it would be 7.41 eV in r²SCAN+rVV10.", "r²SCAN+rVV10": 9.24, "RPBE": 8.04, "rev-vdW-DF2": 8.73, "HSE06": 9.02}, {"member": "Cl", "note": "Bonds cut: 2 Ge–Si, 1 Ge–Ge, 1 Ge–H and 4 Si–Cl. It had none of its 4 ligands, and took 4 from other atoms. With the rest in its lowest known form it would be 6.29 eV in r²SCAN+rVV10.", "r²SCAN+rVV10": 8.05, "RPBE": 6.62, "rev-vdW-DF2": 7.5, "HSE06": 7.61}], "agreement": {"margin": 0.03, "all methods": {"on_each_member's_sign": {"agree": 2, "disagree": 0}, "on_each_pair's_order": {"agree": 1, "disagree": 0}}, "RPBE against r²SCAN+rVV10": {"on_each_member's_sign": {"agree": 2, "disagree": 0}, "on_each_pair's_order": {"agree": 1, "disagree": 0}, "mean_difference": -1.32, "mean_absolute_difference_as_percent_of_the_mean_size": 15.2, "mean_absolute_difference_in_changes_between_members_as_percent_of_their_mean_size": 19.3}, "rev-vdW-DF2 against r²SCAN+rVV10": {"on_each_member's_sign": {"agree": 2, "disagree": 0}, "on_each_pair's_order": {"agree": 1, "disagree": 0}, "mean_difference": -0.53, "mean_absolute_difference_as_percent_of_the_mean_size": 6.1, "mean_absolute_difference_in_changes_between_members_as_percent_of_their_mean_size": 3.4}, "HSE06 against r²SCAN+rVV10": {"on_each_member's_sign": {"agree": 2, "disagree": 0}, "on_each_pair's_order": {"agree": 1, "disagree": 0}, "mean_difference": -0.33, "mean_absolute_difference_as_percent_of_the_mean_size": 3.8, "mean_absolute_difference_in_changes_between_members_as_percent_of_their_mean_size": 18.5}}}]}